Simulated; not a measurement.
{"defect": "interstitial H", "place": "1.5 Å into the amorphous SiO₂ from interface 2, orthorhombic HfO₂(100) over amorphous SiO₂", "stack": "orthorhombic HfO₂(100) on amorphous SiO₂", "series": ["interstitial H in a stack of orthorhombic HfO₂(100) on amorphous SiO₂, by its depth at interface 2, orthorhombic HfO₂(100) over amorphous SiO₂"], "model": "The clean cell has 261 atoms and is 11.3 × 11.3 Å in the plane. It repeats 13 Å of orthorhombic HfO₂ and 13 Å of amorphous SiO₂, with no vacuum. The periodic stack has 13 Å of orthorhombic HfO₂(100), at its own lattice, and 13 Å of amorphous SiO₂, with two abrupt interfaces and no hydrogen. The crystal's longest axis is normal to the interfaces, so it is polarised along them, and not across them. The glass was melted and quenched between the crystal's faces, with springs to keep the crystal whole, on the learned potential NEP89, and then annealed on the learned potential PET-MAD, while a restraint kept the layers from polarising along the normal. This one was chosen from 8 that r²SCAN relaxed, by their energies, gaps, built-in fields and odd coordinations. r²SCAN aged it by keeping whichever of 210 local disturbances lowered it, and relaxed its atoms and its period. It is one model of many possible local structures.", "method": "Plane-wave PAW DFT in our DFT code, with waves that fade out about a cutoff of 510 eV and end at 561, the one k-point (¼, ¼, ¼) and 0.01 eV of Gaussian smearing. The meta-GGA r²SCAN and the screened hybrid HSE06 each relaxed all the atoms, at a fixed lattice. The learned potential PET-MAD, which knows no charge, relaxed 68 starts near this site and proposed 21 forms. Rough neutral single points, and then the relaxed states' orbitals, suggested which charges could be stable with the Fermi level between about -0.5 and 7.0 eV on HSE06's scale below. No charge past ±4 was tried, nor past ±2 in a cell that differs from the clean one only by an O atom or an added H. r²SCAN relaxed the likeliest forms, and some that were built by rule, with the charge +1, 0 or −1. In each charge that it held, it also relaxed any new form among the lowest two that another learned potential found from those forms and 32 or more distortions. That search had two rounds, whose starts and forms are counted together, repeats included. The second had more and other distortions, and handed up to twice as many forms to r²SCAN. HSE06 relaxed the lowest of them and further starts, with the charge +1, 0 or −1. Each charge's lowest state was then solved again, in every functional, with a free spin and a search for lower electronic states. A charge counts only if it stays at the defect. Its periodic images are removed by this study's own solution of Komsa and Pasquarello's model, with a Gaussian charge and a fitted dipole between layers of calculated permittivity, lined up at the far atoms. As a check, HSE06 relaxed each state again in a cell of twice the area, without that search. A layer's band edges are calculated apart, in the same functional on a k-mesh, and lined up by the potential at its inner atoms. They are the bulk material's, and lack a thin layer's confinement, though a monolayer's are those of the lone sheet. A crystal's have r²SCAN's shift from spin–orbit coupling, which nothing else has, and a glass's lie in the tails of its bands. No energy has vibrations or temperature.", "known_errors": "Against 10 measured levels of dangling bonds at Si and SiC under SiO₂, HSE06 was 0.58 eV off on average (28% of the gap). That failed our check, as it did no better between like cases than predicting no change. On Si its +1/0 levels were on average 0.31 eV too low (28%), and its 0/−1 levels 0.13 eV too high (12%). On SiC those of a C adatom over a second-layer C, which may not be the measured centre, were 2.01 eV too high (62%). Against 46 measured levels of main-group defects in bulk crystals, placed in the middle of such stacks' channels, HSE06 gave a value for 43, and was 0.13 eV off on average (7% of the gap). That missed our marks, but beat predicting no change between like cases. Against 24 measured levels of transition metals placed likewise, HSE06 was 0.18 eV off on average (13% of the gap). That passed our check. Against 9 measured levels in insulators, which are less surely assigned, HSE06 gave a value for 7, and was 0.54 eV off on average (8% of the insulator's calculated gap), mostly too low. That missed our marks, but beat predicting no change between like cases. Against 36 measured valence offsets at insulators, HSE06 was 0.73 eV off on average (36% of their size), mostly too low. That missed our marks, but beat predicting no change between like cases. HSE06's isotropic hyperfine couplings were a median of 22% from 9 measured ones. That missed our marks, but beat predicting no change between like cases. This stack's HSE06 barrier for holes from orthorhombic HfO₂ into amorphous SiO₂, as a mean over its interfaces, is 0.52 eV (52%) under the median of 2 laboratories' measurements. A 4×4 k-mesh moved r²SCAN's formation energies of seven defects by up to 0.03 eV (about 1%) in a stack on Si that is 12 Å wide, and a Si vacancy's by 0.18 eV (about 5%) in one of 11 Å. The search for forms had one round unless the method says two, and it can miss a lower one, above all in a glass. After one round, a harder search put some charge over 0.1 eV lower in r²SCAN in 18 of 70 random defects, by 0.55 eV on average (19% of those formation energies) and up to 1.3. After two, a third round did so in 8 of 50 others, by 0.47 eV on average (23% of those formation energies) and up to 1.0. A state with fewer than two unpaired electrons had our DFT code's light search for lower electronic states, and its standard one lowered none of 180 such states. In 139 defects, VASP's r²SCAN levels on the same structures differed by 0.02 eV on average (0.8% of the first layer's HSE06 gap).", "notes": ["In HSE06's charge 0 the H is no atom or hydride, but still a proton on an anion, and each electron beyond charge +1 lies on the stack's own atoms beside it.", "The defect may have further levels in its own layer's wider gap, since a charge whose orbital lies in the bands of orthorhombic HfO₂ can't be kept on it here.", "In charge −1 it lies 0.4 Å into the amorphous SiO₂ from interface 2, orthorhombic HfO₂(100) over amorphous SiO₂.", "At a level outside the gap of orthorhombic HfO₂, one of the two charges would in time give its carrier to those bands. It stays at the defect here, since this thin cell's gap is wider or its own atoms hold it."], "conventions": "Edges, levels and orbitals count from each functional's own valence edge of orthorhombic HfO₂, where that layer comes nearest to the defect. A formation energy has the Fermi level there, and exchanges atoms with H₂ molecules. Atoms keep their numbers in the clean stack. The near atoms' places count from the defect's centre, with z across the layers. Each is at its periodic image nearest that, so a bond may cross the cell's edge. An IAO charge is an atom's charge in our DFT code's intrinsic atomic orbitals. A distortion includes any shift of whole layers against each other, which so small a cell can exaggerate.", "band_edges_eV": {"HSE06": {"orthorhombic HfO₂": {"valence": 0.0, "conduction": 6.03}, "amorphous SiO₂": {"valence": -0.45, "conduction": 7.03}}, "HISS": {"orthorhombic HfO₂": {"valence": 0.0, "conduction": 6.91}, "amorphous SiO₂": {"valence": -0.48, "conduction": 8.06}}, "TASK": {"orthorhombic HfO₂": {"valence": 0.0, "conduction": 5.81}, "amorphous SiO₂": {"valence": -0.43, "conduction": 8.07}}, "r²SCAN": {"orthorhombic HfO₂": {"valence": 0.0, "conduction": 4.89}, "amorphous SiO₂": {"valence": -0.37, "conduction": 5.99}}, "G₀W₀ from HSE06, in the bulk crystal, on HSE06's scale, with no like correction to the defect's levels": {"known_error": "G₀W₀'s edges aren't shown to be better than the hybrids'. It has no vertex terms or vibrations, its gap of Si is 1.41 eV, or 26% over the 1.12 measured at room temperature, and a start from r²SCAN made seven crystals' gaps 6 to 15% narrower.", "orthorhombic HfO₂": {"valence": -0.82, "conduction": 6.08}}}, "lowest held charges as the Fermi level rises through the gap of orthorhombic HfO₂": {"HSE06": ["+1", "−1"], "HISS": ["+1", "−1"], "TASK": ["+1", "−1"], "r²SCAN": ["+1", "−1"]}, "charge_transition_levels": [{"charges": "+1/0", "eV": {"HSE06": 6.22, "HISS": 6.97, "TASK": 6.1, "r²SCAN": 5.32}, "against orthorhombic HfO₂": {"over the conduction edge": ["HSE06", "HISS", "TASK", "r²SCAN"]}, "in_HSE06": {"both_charges_can_be_the_lowest": false, "mass_weighted_distortion_angstrom_root_u": 7.3, "note": "The two charges differ in their bonds, so the distortion and any relaxation energy include that rebonding, which may have a barrier.", "from the edges of orthorhombic HfO₂, eV": {"over_valence": 6.22, "under_conduction": -0.19}, "from the edges of amorphous SiO₂, eV": {"over_valence": 6.67, "under_conduction": 0.8}, "at the fixed atoms of charge 0": {"vertical_level_eV": 1.71, "relaxation_energy_eV": 4.51}, "eV in a cell of twice the area": 6.15}}, {"charges": "+1/−1", "eV": {"HSE06": 4.47, "HISS": 5.15, "TASK": 3.98, "r²SCAN": 3.62}, "against orthorhombic HfO₂": {"in the gap": ["HSE06", "HISS", "TASK", "r²SCAN"]}, "in_HSE06": {"both_charges_can_be_the_lowest": true, "mass_weighted_distortion_angstrom_root_u": 10.5, "note": "The two charges differ in their bonds, so the distortion and any relaxation energy include that rebonding, which may have a barrier.", "from the edges of orthorhombic HfO₂, eV": {"over_valence": 4.47, "under_conduction": 1.56}, "from the edges of amorphous SiO₂, eV": {"over_valence": 4.92, "under_conduction": 2.56}, "eV in a cell of twice the area": 4.45}}, {"charges": "0/−1", "eV": {"HSE06": 2.72, "HISS": 3.32, "TASK": 1.86, "r²SCAN": 1.91}, "against orthorhombic HfO₂": {"in the gap": ["HSE06", "HISS", "TASK", "r²SCAN"]}, "in_HSE06": {"both_charges_can_be_the_lowest": false, "mass_weighted_distortion_angstrom_root_u": 12.6, "note": "The two charges differ in their bonds, so the distortion and any relaxation energy include that rebonding, which may have a barrier.", "from the edges of orthorhombic HfO₂, eV": {"over_valence": 2.72, "under_conduction": 3.32}, "from the edges of amorphous SiO₂, eV": {"over_valence": 3.16, "under_conduction": 4.31}, "at the fixed atoms of charge 0": {"vertical_level_eV": 6.05, "relaxation_energy_eV": 3.34}, "eV in a cell of twice the area": 2.76}}], "U = E(q+1) + E(q−1) − 2E(q), in eV, by q": {"0": {"HSE06": -3.51, "HISS": -3.65, "TASK": -4.23, "r²SCAN": -3.41}}, "charge_states": [{"charge": "+1", "formation_energy_eV": {"HSE06": -4.3, "HISS": -4.97, "r²SCAN": -3.43}, "in_HSE06": {"net_spin_moment_mu_B": 0, "atoms": [{"atom": "H262", "bonds_angstrom": {"O230": 0.965}, "iao_charge": 0.41}, {"atom": "Hf9", "bonds_angstrom": {"O123": 2.052, "O248": 2.061, "O91": 2.126, "O112": 2.135, "O102": 2.151, "O188": 2.241, "O139": 2.33}, "iao_charge": 1.61, "iao_charge_in_the_clean_stack": 1.64}, {"atom": "O230", "bonds_angstrom": {"H262": 0.965, "Si153": 1.646}, "bond_angles_degrees": [114.7], "iao_charge": -0.85, "iao_charge_in_the_clean_stack": -0.91}], "new_bonds_angstrom": {"O230–H262": 0.96}, "broken_bonds_angstrom": {"Hf9–O230": 3.17}, "largest_move_of_a_host_atom_angstrom": {"within 5 Å": 0.68, "beyond": 0.12}, "included_correction_for_periodic_images_eV": 0.06, "near_atoms_angstrom": {"H262": [0.62, -0.05, -0.55], "O230": [0.95, -0.47, 0.26], "O142": [-0.19, 2.11, -0.65], "O131": [-0.31, -0.96, -2.21], "Si153": [1.3, -2.07, 0.11], "Si170": [-0.31, 2.34, 0.94], "O249": [-1.55, 1.48, 1.56], "O203": [-1.1, -1.95, 1.79], "O257": [0.11, -2.89, -0.62], "Si163": [-1.06, -2.28, -1.57], "O248": [0.99, 2.13, 1.88], "Hf5": [-1.44, -0.17, 2.72], "O212": [-2.36, -2.01, -0.66], "O123": [0.48, -0.29, 3.3], "O216": [1.37, -2.72, 1.58], "O144": [-3.07, -0.75, 1.53], "Si171": [-2.58, -2.29, 0.94], "Hf9": [2.18, 0.78, 2.89], "O139": [3.24, -0.94, 1.74], "O188": [3.71, 1.45, 1.39], "O102": [2.72, -0.8, 4.24], "O91": [1.6, 1.98, 4.55], "O112": [3.91, 1.38, 4.0]}}, "change of HSE06's formation energy in a cell of twice the area, eV": 0.02, "higher_forms_without_the_electronic_search": {"r²SCAN": [{"eV_higher": 0.84, "net_spin_moment_mu_B": 0, "new_bonds_angstrom": {"Hf5–O230": 2.11, "O131–H262": 0.97, "O150–Si163": 1.65}, "broken_bonds_angstrom": {"Hf9–O230": 3.34, "Hf10–O150": 3.48, "O131–Si163": 3.5}}, {"eV_higher": 1.46, "net_spin_moment_mu_B": 0, "new_bonds_angstrom": {"O124–H262": 0.98}, "broken_bonds_angstrom": {"Hf11–O124": 3.03}}]}}, {"charge": "0", "formation_energy_eV": {"HSE06": 1.93, "HISS": 2.0, "r²SCAN": 1.89}, "in_HSE06": {"net_spin_moment_mu_B": 1, "atoms": [{"atom": "H262", "bonds_angstrom": {"O230": 0.963}, "iao_charge": 0.38}, {"atom": "Si153", "bonds_angstrom": {"O216": 1.629, "O195": 1.632, "O257": 1.641}, "bond_angles_degrees": [102.5, 111.1, 112.9], "iao_charge": 1.33, "iao_charge_in_the_clean_stack": 1.76}, {"atom": "Hf9", "bonds_angstrom": {"O248": 2.056, "O123": 2.059, "O91": 2.124, "O112": 2.143, "O102": 2.177, "O188": 2.274, "O139": 2.327}, "iao_charge": 1.62, "iao_charge_in_the_clean_stack": 1.64}, {"atom": "O230", "bonds_angstrom": {"H262": 0.963, "Si170": 1.794, "Hf5": 2.273}, "bond_angles_degrees": [93.1, 114.3, 126.3], "iao_charge": -0.8, "iao_charge_in_the_clean_stack": -0.91}], "new_bonds_angstrom": {"Hf5–O230": 2.27, "Si170–O230": 1.79, "O230–H262": 0.96}, "broken_bonds_angstrom": {"Hf9–O230": 2.95, "Si153–O230": 3.02}, "largest_move_of_a_host_atom_angstrom": {"within 5 Å": 1.34, "beyond": 0.21}, "hirshfeld_spins": {"Si153": 0.57}, "hyperfine_couplings_MHz": [{"atom": "Si153", "isotope": "Si-29", "isotropic": -1090.7, "principal_values": [-1208.1, -1032.2, -1031.8]}, {"atom": "O195", "isotope": "O-17", "isotropic": -58.7, "principal_values": [-84.4, -46.4, -45.3]}, {"atom": "O230", "isotope": "O-17", "isotropic": -52.0, "principal_values": [-64.3, -46.1, -45.6]}, {"atom": "O257", "isotope": "O-17", "isotropic": -33.5, "principal_values": [-59.1, -21.1, -20.2]}], "localised_orbitals": [{"eV": 2.64, "spin": "up", "filling": 1.0, "share_on_the_near_atoms": 0.83, "largest_shares": {"Si153": 0.47, "H262": 0.11, "O195": 0.1, "O257": 0.09}}], "included_correction_for_periodic_images_eV": 0.0, "near_atoms_angstrom": {"H262": [0.0, 0.0, 0.0], "O230": [0.01, 0.38, 0.88], "Si170": [-0.36, 2.14, 0.93], "O142": [-0.33, 2.25, -0.69], "O131": [-0.28, -1.02, -2.14], "Si153": [1.35, -2.2, 0.05], "O203": [-1.14, -1.99, 1.84], "Hf5": [-1.42, -0.09, 2.58], "O249": [-1.83, 1.66, 1.62], "Si163": [-1.03, -2.37, -1.56], "O257": [0.14, -3.05, -0.65], "O248": [0.96, 2.24, 2.0], "O212": [-2.32, -2.08, -0.66], "O123": [0.44, -0.29, 3.4], "O216": [1.36, -2.77, 1.57], "O144": [-3.08, -0.76, 1.47], "Si171": [-2.58, -2.33, 0.95], "O139": [3.13, -0.91, 1.7], "Hf9": [2.12, 0.8, 2.91], "O195": [2.77, -2.45, -0.73], "O188": [3.67, 1.46, 1.38], "O102": [2.71, -0.81, 4.24], "O91": [1.59, 1.96, 4.6], "O112": [3.88, 1.37, 3.99]}}, "change of HSE06's formation energy in a cell of twice the area, eV": -0.05, "higher_forms_without_the_electronic_search": {"r²SCAN": [{"eV_higher": 0.35, "net_spin_moment_mu_B": 1}]}}, {"charge": "−1", "formation_energy_eV": {"HSE06": 4.64, "HISS": 5.32, "r²SCAN": 3.8}, "in_HSE06": {"net_spin_moment_mu_B": 0, "atoms": [{"atom": "H262", "bonds_angstrom": {"Si174": 1.637, "Hf2": 2.115}, "bond_angles_degrees": [100.8], "iao_charge": -0.28}, {"atom": "Hf2", "bonds_angstrom": {"O261": 2.019, "O124": 2.039, "O112": 2.043, "H262": 2.115, "O201": 2.153, "O110": 2.232, "O188": 2.272}, "iao_charge": 1.54, "iao_charge_in_the_clean_stack": 1.6}, {"atom": "O99", "bonds_angstrom": {"Hf18": 2.053, "Hf7": 2.131, "Hf11": 2.149}, "bond_angles_degrees": [105.2, 125.9, 128.9], "iao_charge": -0.79, "iao_charge_in_the_clean_stack": -0.81}], "new_bonds_angstrom": {"Hf2–H262": 2.12, "Si174–H262": 1.64}, "broken_bonds_angstrom": {"Hf2–O99": 3.06}, "largest_move_of_a_host_atom_angstrom": {"within 5 Å": 0.34, "beyond": 0.08}, "localised_orbitals": [{"eV": 0.69, "spin": "both", "filling": 1.0, "share_on_the_near_atoms": 0.86, "largest_shares": {"H262": 0.41, "O258": 0.1, "O261": 0.1, "O223": 0.08}}], "included_correction_for_periodic_images_eV": 0.05, "near_atoms_angstrom": {"O230": [1.18, -0.26, 0.85], "O142": [-0.22, 2.13, -0.65], "Si153": [1.35, -1.78, 0.34], "O131": [-0.42, -0.8, -2.23], "Si170": [-0.31, 2.31, 0.94], "O257": [0.15, -2.52, -0.48], "O249": [-1.54, 1.45, 1.57], "Si163": [-1.03, -2.12, -1.49], "O203": [-1.12, -2.0, 1.85], "O248": [1.0, 2.17, 1.91], "Hf5": [-1.45, -0.2, 2.73], "O212": [-2.38, -1.99, -0.63], "O123": [0.42, -0.32, 3.42], "O216": [1.41, -2.74, 1.68], "O144": [-3.07, -0.79, 1.56], "Si171": [-2.59, -2.33, 0.96], "O188": [3.73, 1.33, 1.26], "H262": [-4.46, 2.58, 1.15], "Hf7": [-4.52, -1.38, 2.95], "O124": [-3.98, 1.92, 3.4], "O112": [3.93, 1.32, 3.87], "O201": [-5.5, 0.07, 1.83], "Hf2": [5.39, 2.03, 2.64], "Hf11": [-3.49, 0.91, 5.24], "Si174": [-4.77, 4.18, 1.02], "O261": [4.98, 3.74, 1.64], "Hf18": [4.2, -0.18, 5.46], "O99": [-5.2, -0.22, 4.6], "O110": [5.09, 3.59, 4.21]}}, "change of HSE06's formation energy in a cell of twice the area, eV": -0.01, "higher_forms_without_the_electronic_search": {"HSE06": [{"eV_higher": 0.04, "net_spin_moment_mu_B": 0, "new_bonds_angstrom": {"Hf5–O230": 2.11, "Si153–H262": 1.45, "Si170–O230": 1.71}, "broken_bonds_angstrom": {"Si153–O230": 3.19}}], "r²SCAN": [{"eV_higher": 0.03, "net_spin_moment_mu_B": 0, "new_bonds_angstrom": {"Hf5–O230": 2.11, "Si153–H262": 1.45, "Si170–O230": 1.72}, "broken_bonds_angstrom": {"Si153–O230": 3.19}}, {"eV_higher": 0.15, "net_spin_moment_mu_B": 0, "new_bonds_angstrom": {"Hf3–O230": 2.18, "Hf7–O139": 2.07, "Si153–H262": 1.46, "Si158–O230": 1.73}, "broken_bonds_angstrom": {"Hf3–O93": 3.31, "Hf9–O139": 3.94, "Si153–O230": 2.51}}, {"eV_higher": 0.44, "net_spin_moment_mu_B": 0, "new_bonds_angstrom": {"Hf5–H262": 2.05, "Si170–H262": 1.6}, "broken_bonds_angstrom": {"Hf9–O139": 3.05}}, {"eV_higher": 0.68, "net_spin_moment_mu_B": 0, "new_bonds_angstrom": {"Si158–H262": 1.47}, "broken_bonds_angstrom": {"Hf9–O112": 2.94}}, {"eV_higher": 0.91, "net_spin_moment_mu_B": 0, "new_bonds_angstrom": {"Si170–H262": 1.44}, "broken_bonds_angstrom": {"Si170–O248": 2.72}}, {"eV_higher": 1.18, "net_spin_moment_mu_B": 0, "new_bonds_angstrom": {"Hf5–O230": 2.04, "Hf9–H262": 1.99, "Si153–H262": 1.65}, "broken_bonds_angstrom": {"Hf3–O93": 2.99, "Hf9–O139": 3.43, "Hf9–O230": 3.34, "Hf10–O114": 3.13}}, {"eV_higher": 1.22, "net_spin_moment_mu_B": 0, "new_bonds_angstrom": {"Hf5–O230": 2.21, "Si153–H262": 1.5}, "broken_bonds_angstrom": {"Hf3–O93": 3.0}}, {"eV_higher": 1.39, "net_spin_moment_mu_B": 0, "new_bonds_angstrom": {"Si161–H262": 1.48}}, {"eV_higher": 1.62, "net_spin_moment_mu_B": 0, "new_bonds_angstrom": {"Hf3–O195": 2.31, "Si179–H262": 1.49}, "broken_bonds_angstrom": {"Hf3–O93": 3.07, "Hf3–O102": 3.0, "Hf10–O114": 3.24}}]}}], "agreement_of_the_functionals": {"formation_energies_of_one_sign": "3 of 3"}, "run_times": ["r²SCAN relaxation in our DFT code (261 atoms): 95 s on 16 vCPUs (AMD EPYC).", "search of the defect's forms with the learned potential PET-MAD, 2 runs (262 atoms): 251 to 503 s each on 16 vCPUs (AMD EPYC, Intel Xeon).", "r²SCAN single point with a search for lower states in our DFT code (261 atoms): 261 s on 16 vCPUs (AMD EPYC).", "r²SCAN rough single points on the proposed forms in our DFT code, 6 runs (262 atoms): 111 to 560 s each on 16 vCPUs (AMD EPYC, AMD EPYC 9755, Intel Xeon, Intel Xeon 6975P-C).", "r²SCAN relaxation in our DFT code, 31 runs (261 to 262 atoms): 13 to 52 s each on one H100.", "relaxations with a learned potential, and not DFT, 6 runs (262 atoms): 10 to 19 s each on one shared H100.", "r²SCAN single point with a search for lower states in our DFT code, 4 runs (262 atoms): 17 to 18 s each on one H100.", "HSE06 relaxation in our DFT code (261 atoms): 481 s on 32 vCPUs (AMD EPYC).", "HSE06 single point with a search for lower states in our DFT code (261 atoms): 63 s on one H200.", "HSE06 relaxation in our DFT code, 7 runs (262 to 523 atoms): 21 to 150 s each on one H100.", "HSE06 single point with a search for lower states in our DFT code, 6 runs (262 atoms): 55 to 187 s each on one H100.", "HISS single point with a search for lower states in our DFT code, 3 runs (262 atoms): 69 to 82 s each on one H100.", "HISS single point with a search for lower states in our DFT code (261 atoms): 75 s on one H200.", "TASK single point with a search for lower states in our DFT code, 3 runs (262 atoms): 18 s each on one H100.", "TASK single point with a search for lower states in our DFT code (261 atoms): 414 s on 16 vCPUs (AMD EPYC).", "HSE06 relaxation in our DFT code (522 atoms): 42 s on one H200."]}